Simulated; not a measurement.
{"material": "amorphous SiO₂/largely crystalline HfO₂ with an oxide layer of 75% P and 25% Ta", "family": "dipole layers between amorphous silica and largely crystalline hafnia", "design": {"dopant": "Ta", "codopant": "P", "share": 75}, "added_cations_1e14_per_cm2": {"P": 5.44, "Ta": 1.81}, "method": "Learned potentials made this structure. NEP89 quenched the two films, and PET-MAD relaxed them, and then, with every mass set to 25 u, melted the middle of the stack at 5000 K, held it at 3200 K for 4.5 ps, cooled it to 1400 K in 9 ps and then to 100 K, and relaxed it. r²SCAN at 500 eV (PAW, Γ point, dipole correction) then relaxed it for up to 12 steps, towards 0.12 eV/Å. Atoms tagged 0 stayed where the potentials put them, and those tagged 2 moved as one body. The undoped stacks' and crystalline oxides' values were calculated beforehand in the DFT code, with the same PAW files. A threshold shift is the vacuum step of a blank, which is the same stack with a layer of HfO₂, less this stack's. In trials with P alone, no chain of bonds joined the silica to the hafnia in 3 of 16 cells. The shift of such a cell is that of two separate faces with the oxide between them, and not of a bonded gate stack.", "check_against_measurements": "This method missed its check: for six elements, differences between mean shifts were 0.32 V off, where 0.25 was allowed and predicting no change gives 0.44. That supports a large change's direction, and not its size. The other quantities are unchecked.", "limits": "There is no silicon channel, gate metal or fixed charge, and the layer was put at the interface by hand. The potentials have no explicit long-range electrostatics. PET-MAD's energies favour large dipoles more than r²SCAN's do, so it probably exaggerates differences between layers. The slab's free faces can set its gap. The melt's height is fixed by an assumed volume for each oxide, which the added thickness mostly repeats.", "note": "This is one small glass. Its step scatters from glass to glass by 0.6 to 1.2 V, depending on the layer, so only the mean of many is a prediction. A state's shares are as the DFT code divides it among the atoms, and another division would give other shares.", "zero_of_the_shifts": "The blank only adds HfO₂ to HfO₂, which should shift nothing, yet its vacuum step lies 0.26 ± 0.05 V from that of the stack with no layer, for an unknown cause. So the zero of these shifts is unsure by about that much, and those from the blank were mostly more negative than the measured ones.", "r2SCAN": {"vacuum_step_hafnia_less_silica_eV": 1.802, "slab_gap_eV": 2.225, "highest_filled_state_shares": {"O": 0.95, "Si": 0.0, "Hf": 0.05, "Ta": 0.0, "P": 0.0}, "lowest_empty_state_shares": {"O": 0.37, "Si": 0.02, "Hf": 0.03, "Ta": 0.57, "P": 0.01}, "threshold_shift_V": -3.394, "largest_force_left_eV_per_angstrom": 0.062, "dopants": {"P": {"effective_coordination_number": 3.89, "oxygen_bond_angstrom": 1.534, "share_of_its_oxygens_on_Si": 0.17, "share_of_its_oxygens_on_Hf": 0.57}, "Ta": {"effective_coordination_number": 4.83, "oxygen_bond_angstrom": 1.944, "share_of_its_oxygens_on_Si": 0.09, "share_of_its_oxygens_on_Hf": 0.55}}, "Si_O_Si_bridges": 45, "oxygens_on_one_Si": 6, "O_O_bonds": 0}, "structure_from_the_learned_potentials": {"cell_angstrom": [10.5, 10.5, 30.0], "elements": "O O O Si O O Si O O Si Si Si O O Si Si O Si O Si O Si Si Si O O Si O Si O O O Si Si O O Si O O Si O O Si O O O O O O O O O O Si O Si Si O O Si O O O O O O O O Si O O O O O O O Hf Hf Hf Hf Hf Hf O Hf O Hf O O O O Hf O Hf O O O Hf O O Hf O O O O O O Hf Hf O O O O Hf Hf O O O O O O O O O O Hf O O O O O Hf Hf Hf Hf O Hf O Hf O O O O O Hf O O Ta O P P O O O O O Ta O P O P P O O O O O O O O P O O", "tags": "1001000010000011101111011111001000101000010000101111001100011000011101012112222121111112122211222211221111112121212121112122212122112222121212211111111111111111111111111111", "positions_angstrom": [[0.719, 0.829, 13.105], [1.394, 6.51, 7.331], [8.62, 4.161, 5.074], [1.315, 8.583, 10.648], [8.257, 10.079, 8.614], [5.277, 7.773, 5.546], [3.845, 8.242, 6.114], [9.301, 0.424, 6.512], [4.962, 8.389, 10.082], [4.896, 7.31, 8.824], [1.675, 0.043, 8.7], [8.517, 4.153, 8.202], [9.757, 8.275, 7.245], [2.667, 0.768, 7.662], [8.338, 10.1, 10.231], [6.825, 2.035, 10.975], [5.516, 2.188, 11.906], [6.628, 7.547, 6.4], [6.556, 5.114, 11.416], [1.846, 1.94, 13.366], [3.992, 2.133, 9.781], [8.186, 8.636, 12.643], [4.367, 3.67, 6.117], [4.179, 8.084, 11.488], [9.686, 0.291, 10.847], [0.687, 6.164, 13.326], [8.031, 4.547, 11.131], [0.493, 8.888, 12.015], [2.022, 5.938, 5.949], [6.277, 7.185, 7.966], [8.17, 8.651, 11.014], [3.202, 4.806, 5.982], [3.911, 0.792, 6.652], [8.727, 9.536, 7.163], [6.488, 2.628, 9.48], [3.847, 7.892, 7.718], [10.278, 10.32, 12.303], [3.892, 2.138, 5.694], [4.679, 3.568, 7.706], [0.535, 7.675, 8.052], [0.061, 2.708, 6.243], [8.05, 2.966, 11.487], [7.195, 4.681, 5.744], [7.486, 8.92, 6.332], [1.434, 8.998, 8.296], [0.747, 5.16, 5.232], [4.404, 9.204, 12.688], [3.81, 9.864, 5.871], [0.375, 7.534, 9.724], [7.114, 0.474, 10.819], [4.68, 5.889, 9.584], [2.843, 1.955, 12.109], [7.202, 4.192, 7.282], [10.064, 4.243, 5.894], [8.89, 7.328, 13.303], [4.997, 5.446, 11.128], [5.148, 2.332, 8.634], [7.341, 6.294, 5.683], [0.371, 0.977, 8.498], [4.061, 2.614, 11.326], [1.869, 10.149, 10.275], [2.702, 7.331, 5.359], [9.688, 4.899, 7.345], [8.979, 2.593, 8.318], [5.714, 4.137, 5.266], [2.648, 7.811, 11.111], [4.004, 4.229, 11.469], [8.413, 4.878, 9.616], [9.943, 1.676, 7.367], [4.707, 6.692, 12.114], [5.21, 1.019, 7.648], [2.658, 1.917, 14.743], [9.924, 0.823, 24.926], [9.68, 1.764, 18.297], [9.092, 5.625, 18.579], [1.175, 3.217, 22.91], [2.927, 4.634, 23.392], [1.174, 1.971, 24.498], [8.18, 7.216, 24.501], [2.028, 5.645, 19.78], [6.426, 4.635, 23.391], [8.304, 5.131, 20.552], [4.9, 2.502, 19.938], [8.15, 8.99, 20.666], [8.272, 3.16, 19.574], [3.804, 1.098, 19.235], [3.97, 6.619, 20.344], [8.186, 8.465, 22.919], [7.67, 3.834, 16.954], [1.176, 5.744, 23.111], [9.927, 9.88, 23.404], [1.178, 8.466, 22.918], [9.584, 3.77, 17.86], [1.03, 7.161, 20.445], [9.93, 8.512, 24.881], [2.926, 8.514, 24.874], [8.176, 1.969, 24.496], [2.924, 3.266, 24.866], [4.721, 7.496, 17.473], [5.928, 9.05, 17.296], [9.925, 3.265, 24.872], [4.675, 0.496, 23.107], [9.957, 9.683, 21.319], [10.326, 7.602, 16.75], [6.288, 9.446, 21.295], [7.008, 8.337, 18.89], [4.603, 8.494, 20.682], [1.014, 2.9, 20.861], [4.678, 5.748, 23.103], [4.738, 9.792, 18.964], [6.423, 3.265, 24.862], [2.919, 9.487, 21.016], [2.924, 9.882, 23.4], [3.89, 2.938, 15.926], [2.931, 6.071, 24.919], [6.444, 4.763, 21.29], [8.178, 0.492, 23.112], [10.054, 4.548, 21.312], [6.289, 4.931, 18.766], [2.789, 4.285, 21.107], [2.925, 0.826, 24.922], [3.554, 4.855, 18.497], [1.174, 0.494, 23.113], [4.673, 3.222, 22.908], [6.425, 9.883, 23.4], [3.584, 1.872, 17.454], [6.427, 6.072, 24.919], [7.203, 6.281, 16.872], [8.182, 3.216, 22.91], [8.178, 5.745, 23.107], [3.6, 6.102, 16.922], [4.812, 4.431, 20.212], [4.674, 1.972, 24.492], [4.679, 7.218, 24.498], [9.926, 6.07, 24.924], [9.927, 4.632, 23.396], [6.069, 0.443, 16.467], [1.178, 7.217, 24.502], [9.592, 8.683, 19.047], [6.428, 8.514, 24.872], [1.572, 8.901, 18.161], [4.677, 8.47, 22.915], [6.423, 0.825, 24.92], [0.98, 9.033, 20.251], [7.908, 1.462, 14.935], [7.945, 0.546, 19.76], [0.946, 4.667, 14.737], [8.229, 7.032, 20.655], [9.653, 6.015, 13.273], [6.506, 1.179, 15.191], [7.825, 8.691, 16.576], [5.535, 2.384, 15.04], [5.103, 8.694, 15.148], [6.683, 8.502, 13.211], [1.704, 6.403, 17.867], [8.571, 7.587, 17.872], [2.268, 7.649, 15.991], [1.292, 7.775, 17.162], [9.414, 5.178, 14.522], [6.64, 4.92, 17.262], [5.484, 9.269, 13.838], [2.068, 1.398, 20.089], [8.969, 9.922, 13.193], [5.266, 4.703, 16.474], [2.77, 4.759, 15.398], [1.033, 3.378, 13.433], [5.884, 0.256, 13.93], [0.297, 3.882, 16.247], [0.817, 4.02, 19.15], [8.88, 1.707, 19.64], [9.208, 5.284, 11.99], [9.886, 1.742, 20.805]]}, "structure_after_r2SCAN": {"cell_angstrom": [10.5, 10.5, 30.0], "elements": "O O O Si O O Si O O Si Si Si O O Si Si O Si O Si O Si Si Si O O Si O Si O O O Si Si O O Si O O Si O O Si O O O O O O O O O O Si O Si Si O O Si O O O O O O O O Si O O O O O O O Hf Hf Hf Hf Hf Hf O Hf O Hf O O O O Hf O Hf O O O Hf O O Hf O O O O O O Hf Hf O O O O Hf Hf O O O O O O O O O O Hf O O O O O Hf Hf Hf Hf O Hf O Hf O O O O O Hf O O Ta O P P O O O O O Ta O P O P P O O O O O O O O P O O", "tags": "1001000010000011101111011111001000101000010000101111001100011000011101012112222121111112122211222211221111112121212121112122212122112222121212211111111111111111111111111111", "positions_angstrom": [[0.657, 0.727, 13.046], [1.394, 6.51, 7.331], [8.62, 4.161, 5.074], [1.254, 8.565, 10.63], [8.257, 10.079, 8.614], [5.277, 7.773, 5.546], [3.845, 8.242, 6.114], [9.301, 0.424, 6.512], [4.939, 8.388, 10.068], [4.896, 7.31, 8.824], [1.675, 0.043, 8.7], [8.517, 4.153, 8.202], [9.757, 8.275, 7.245], [2.667, 0.768, 7.662], [8.252, 10.067, 10.242], [6.746, 2.033, 11.004], [5.408, 2.174, 11.888], [6.628, 7.547, 6.4], [6.459, 5.09, 11.352], [1.684, 1.927, 13.305], [3.96, 2.123, 9.745], [7.989, 8.646, 12.675], [4.367, 3.67, 6.117], [4.098, 8.076, 11.446], [9.619, 0.214, 10.837], [0.415, 6.119, 13.475], [7.944, 4.541, 11.126], [0.417, 8.809, 11.99], [2.022, 5.938, 5.949], [6.277, 7.185, 7.966], [8.011, 8.636, 11.031], [3.202, 4.806, 5.982], [3.911, 0.792, 6.652], [8.727, 9.536, 7.163], [6.469, 2.628, 9.487], [3.847, 7.892, 7.718], [10.188, 10.229, 12.302], [3.892, 2.138, 5.694], [4.679, 3.568, 7.706], [0.535, 7.675, 8.052], [0.061, 2.708, 6.243], [7.964, 2.968, 11.521], [7.195, 4.681, 5.744], [7.486, 8.92, 6.332], [1.434, 8.998, 8.296], [0.747, 5.16, 5.232], [4.225, 9.224, 12.602], [3.81, 9.864, 5.871], [0.316, 7.525, 9.688], [7.045, 0.479, 10.804], [4.628, 5.888, 9.542], [2.681, 2.014, 12.033], [7.202, 4.192, 7.282], [10.064, 4.243, 5.894], [8.629, 7.311, 13.333], [4.907, 5.439, 11.096], [5.148, 2.332, 8.634], [7.341, 6.294, 5.683], [0.371, 0.977, 8.498], [3.957, 2.609, 11.299], [1.82, 10.139, 10.276], [2.702, 7.331, 5.359], [9.688, 4.899, 7.345], [8.979, 2.593, 8.318], [5.714, 4.137, 5.266], [2.593, 7.765, 10.993], [3.912, 4.226, 11.403], [8.379, 4.852, 9.614], [9.943, 1.676, 7.367], [4.623, 6.687, 12.075], [5.21, 1.019, 7.648], [2.481, 1.878, 14.667], [9.282, 0.661, 24.878], [9.063, 1.572, 18.234], [8.556, 5.433, 18.513], [0.533, 3.054, 22.863], [2.286, 4.472, 23.344], [0.533, 1.809, 24.45], [7.539, 7.054, 24.454], [1.391, 5.493, 19.75], [5.785, 4.473, 23.343], [7.681, 4.954, 20.488], [4.266, 2.367, 19.915], [7.535, 8.843, 20.658], [7.669, 2.992, 19.499], [3.199, 0.925, 19.252], [3.331, 6.474, 20.278], [7.544, 8.303, 22.871], [7.115, 3.714, 16.904], [0.535, 5.582, 23.063], [9.286, 9.718, 23.356], [0.537, 8.304, 22.87], [9.037, 3.578, 17.81], [0.428, 7.029, 20.382], [9.289, 8.35, 24.833], [2.284, 8.352, 24.826], [7.534, 1.807, 24.448], [2.283, 3.104, 24.819], [4.204, 7.408, 17.386], [5.422, 8.963, 17.322], [9.284, 3.103, 24.824], [4.034, 0.334, 23.06], [9.334, 9.542, 21.283], [9.765, 7.434, 16.743], [5.664, 9.28, 21.254], [6.42, 8.197, 18.889], [3.974, 8.342, 20.67], [0.391, 2.732, 20.829], [4.036, 5.586, 23.055], [4.164, 9.655, 18.938], [5.782, 3.103, 24.814], [2.318, 9.373, 20.969], [2.283, 9.72, 23.353], [3.53, 2.856, 16.043], [2.289, 5.909, 24.872], [5.822, 4.646, 21.246], [7.537, 0.33, 23.064], [9.436, 4.379, 21.239], [5.75, 4.794, 18.761], [2.156, 4.134, 21.068], [2.284, 0.664, 24.875], [2.979, 4.694, 18.455], [0.532, 0.332, 23.066], [4.032, 3.06, 22.86], [5.784, 9.721, 23.352], [3.089, 1.672, 17.437], [5.786, 5.91, 24.871], [6.672, 6.168, 16.864], [7.54, 3.054, 22.862], [7.537, 5.583, 23.06], [3.062, 6.007, 16.929], [4.185, 4.291, 20.203], [4.033, 1.809, 24.444], [4.037, 7.056, 24.45], [9.285, 5.908, 24.876], [9.286, 4.469, 23.348], [5.662, 0.368, 16.508], [0.536, 7.055, 24.455], [9.037, 8.599, 19.022], [5.787, 8.352, 24.824], [1.003, 8.772, 18.13], [4.036, 8.308, 22.868], [5.782, 0.663, 24.873], [0.365, 8.909, 20.225], [7.579, 1.375, 15.053], [7.316, 0.383, 19.698], [0.536, 4.482, 14.777], [7.704, 6.876, 20.482], [9.4, 6.004, 13.324], [6.162, 1.153, 15.297], [7.308, 8.556, 16.622], [5.22, 2.369, 15.153], [4.748, 8.644, 15.062], [6.485, 8.594, 13.224], [1.157, 6.276, 17.848], [8.022, 7.431, 17.937], [1.703, 7.516, 15.969], [0.724, 7.643, 17.14], [9.024, 5.082, 14.466], [6.121, 4.817, 17.264], [5.227, 9.296, 13.83], [1.427, 1.229, 20.024], [8.869, 9.884, 13.186], [4.743, 4.629, 16.478], [2.314, 4.61, 15.437], [0.739, 3.277, 13.386], [5.561, 0.283, 13.962], [-0.204, 3.627, 16.186], [0.228, 3.828, 19.084], [8.267, 1.534, 19.577], [9.068, 5.352, 11.956], [9.263, 1.579, 20.743]]}, "run_times": ["melt and quench of 2 cells with the learned potential PET-MAD, 64 runs (172 atoms): 2,113 to 5,304 s each on 4 vCPUs (AMD EPYC, Intel Xeon).", "r²SCAN relaxation, 128 runs (172 atoms): 117 to 1,075 s each on 16 vCPUs (AMD EPYC, Intel Xeon).", "HSE06 single point, 4 runs (172 atoms): 440 to 732 s each on 16 vCPUs (AMD EPYC, Intel Xeon)."]}